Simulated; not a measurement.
{"material": "amorphous SiO₂/largely crystalline HfO₂ with an oxide layer of 75% Zr and 25% Nd", "family": "dipole layers between amorphous silica and largely crystalline hafnia", "design": {"dopant": "Zr", "codopant": "Nd", "share": 25}, "added_cations_1e14_per_cm2": {"Nd": 1.81, "Zr": 5.44}, "method": "Learned potentials made this structure. NEP89 quenched the two films, and PET-MAD relaxed them, and then, with every mass set to 25 u, melted the middle of the stack at 5000 K, held it at 3200 K for 4.5 ps, cooled it to 1400 K in 9 ps and then to 100 K, and relaxed it. r²SCAN in our DFT code at 500 eV (PAW, Γ point, dipole correction) then relaxed it for up to 12 steps, towards 0.12 eV/Å. Atoms tagged 0 stayed where the potentials put them, and those tagged 2 moved as one body. The undoped stacks' and crystalline oxides' values were calculated beforehand in our DFT code, with the same PAW files. A threshold shift is the vacuum step of a blank, which is the same stack with a layer of HfO₂, less this stack's. The learned potential is poor for open 4f shells, so it melted La in place of Nd, and only the DFT relaxation tells the two apart. There Nd is trivalent, with its 4f electrons held in the core, so their levels are left out of the gap.", "check_against_measurements": "This method missed its check: for six elements, differences between mean shifts were 0.32 V off, where 0.25 was allowed and predicting no change gives 0.44. That supports a large change's direction, and not its size. The other quantities are unchecked. No measured shift was compared for Nd. No measured shift was compared for Zr.", "limits": "There is no silicon channel, gate metal or fixed charge, and the layer was put at the interface by hand. The potentials have no explicit long-range electrostatics. PET-MAD's energies favour large dipoles more than r²SCAN's do, so it probably exaggerates differences between layers. The slab's free faces can set its gap. The melt's height is fixed by an assumed volume for each oxide, which the added thickness mostly repeats.", "note": "This is one small glass. Its step scatters from glass to glass by 0.6 to 1.2 V, depending on the layer, so only the mean of many is a prediction. A state's shares are as our DFT code divides it among the atoms, and another division would give other shares.", "caution": "Some of these results are doubtful; see the notes after them.", "zero_of_the_shifts": "The blank only adds HfO₂ to HfO₂, which should shift nothing, yet its vacuum step lies 0.26 ± 0.05 V from that of the stack with no layer, for an unknown cause. So the zero of these shifts is unsure by about that much, and those from the blank were mostly more negative than the measured ones. This layer's mean shift is negative from the blank and positive from the stack with no layer, so the calculation doesn't show which way it moves a threshold.", "threshold_shift_of_all_cells_V": {"mean": -0.208, "standard_error": 0.073, "cells": 128, "mean_from_the_stack_with_no_layer": 0.056}, "r2SCAN": {"vacuum_step_hafnia_less_silica_eV": -1.369, "slab_gap_eV": 4.319, "highest_filled_state_shares": {"O": 0.96, "Si": 0.0, "Hf": 0.04, "Nd": 0.0, "Zr": 0.0}, "lowest_empty_state_shares": {"O": 0.34, "Si": 0.01, "Hf": 0.02, "Nd": 0.02, "Zr": 0.61}, "threshold_shift_V": -0.327, "largest_force_left_eV_per_angstrom": 0.094, "dopants": {"Nd": {"effective_coordination_number": 4.84, "oxygen_bond_angstrom": 2.366, "share_of_its_oxygens_on_Si": 0.55, "share_of_its_oxygens_on_Hf": 0.45}, "Zr": {"effective_coordination_number": 5.63, "oxygen_bond_angstrom": 2.098, "share_of_its_oxygens_on_Si": 0.36, "share_of_its_oxygens_on_Hf": 0.56}}, "Si_O_Si_bridges": 41, "oxygens_on_one_Si": 14, "O_O_bonds": 0}, "structure_from_the_learned_potentials": {"cell_angstrom": [10.5, 10.5, 29.0], "elements": "O O O O O Si Si O O O O O O O Si O O Si O O O Si Si Si Si O O Si O O O Si O Si O O O O O O O Si O O O Si O Si O O Si Si O O Si O Si O O Si Si O O O Si O Si O O Si O Si O O O O Hf Hf O Hf Hf O O O O O O O O Hf O O Hf Hf O Hf O Hf Hf O O O Hf O Hf Hf O Hf O Hf O O O O Hf O Hf Hf O Hf O Hf O Hf O O O O O O O O O O O O O O O Hf Hf Hf O O O O O O Nd O Nd O O O Zr O Zr O O O O Zr O Zr Zr Zr O", "tags": "00010000110000011110000101110100111110010010011010111110110100111001111021121221221111122221212221111121122211212212122211121112221211222121211211111111111111111111111", "positions_angstrom": [[8.595, 2.858, 5.231], [7.49, 2.323, 7.542], [4.572, 2.184, 7.826], [2.601, 5.677, 12.025], [8.938, 7.068, 8.483], [7.246, 3.088, 6.133], [4.482, 1.883, 6.237], [7.182, 4.684, 6.415], [3.801, 4.7, 9.305], [4.07, 0.053, 10.208], [0.291, 10.341, 7.896], [3.583, 8.041, 5.78], [9.866, 8.601, 6.19], [5.073, 6.066, 6.344], [10.054, 2.414, 5.834], [5.912, 3.392, 9.776], [9.45, 7.505, 14.052], [4.402, 3.179, 9.188], [0.006, 2.098, 14.169], [5.875, 2.416, 5.553], [7.478, 7.368, 6.381], [3.532, 6.531, 6.384], [8.811, 2.454, 8.464], [0.232, 7.618, 13.093], [6.568, 6.095, 6.918], [8.511, 3.493, 9.672], [2.152, 8.744, 10.334], [1.41, 5.954, 15.138], [2.935, 6.519, 7.904], [0.574, 3.933, 12.127], [10.207, 0.818, 5.496], [3.209, 9.513, 6.367], [0.01, 9.689, 16.346], [1.073, 9.69, 11.11], [10.178, 9.612, 10.268], [4.261, 1.627, 12.428], [8.959, 1.117, 9.342], [2.65, 5.409, 5.57], [6.499, 6.269, 8.539], [3.324, 2.454, 10.159], [4.184, 0.282, 5.992], [2.167, 3.931, 6.111], [1.161, 5.421, 9.877], [8.343, 9.506, 8.009], [10.048, 2.59, 7.444], [7.692, 6.696, 9.549], [9.118, 4.308, 13.909], [9.527, 10.202, 8.906], [7.683, 5.512, 10.693], [0.786, 3.398, 5.408], [0.057, 3.606, 13.672], [3.847, 0.873, 16.345], [7.272, 7.965, 10.466], [4.729, 0.742, 14.966], [1.114, 5.331, 11.504], [2.064, 4.099, 7.745], [3.535, 9.168, 9.566], [1.137, 4.47, 14.598], [1.741, 9.798, 5.772], [7.212, 3.905, 10.606], [8.673, 8.107, 7.214], [3.147, 9.31, 7.97], [0.638, 9.07, 12.548], [5.54, 6.727, 12.171], [5.849, 8.102, 11.286], [3.262, 2.797, 5.706], [2.335, 5.307, 8.816], [4.697, 8.155, 10.104], [6.044, 9.25, 12.399], [3.37, 1.186, 11.144], [1.835, 0.61, 11.403], [0.245, 10.005, 6.306], [3.983, 2.714, 23.702], [5.13, 2.575, 20.038], [4.742, 0.951, 17.83], [1.542, 2.713, 23.762], [8.994, 1.018, 19.532], [2.691, 4.462, 23.337], [9.191, 7.962, 21.748], [1.34, 9.565, 17.954], [0.103, 6.212, 22.238], [9.232, 9.717, 23.698], [2.486, 6.201, 19.843], [7.42, 4.415, 18.032], [2.629, 9.532, 19.68], [7.393, 0.977, 17.869], [4.762, 4.565, 13.961], [9.231, 2.717, 23.701], [6.79, 2.714, 23.755], [2.69, 0.962, 23.336], [6.471, 0.965, 21.937], [8.029, 9.419, 15.182], [7.937, 4.464, 23.329], [3.693, 4.5, 19.654], [1.542, 9.711, 23.761], [0.104, 2.714, 22.232], [9.194, 0.97, 21.744], [1.01, 6.147, 18.395], [3.566, 0.914, 19.669], [7.852, 6.378, 19.543], [4.837, 4.093, 18.036], [3.166, 2.355, 16.23], [2.69, 7.961, 23.338], [2.513, 7.738, 17.787], [9.251, 8.046, 16.123], [5.352, 6.215, 22.228], [6.467, 4.465, 21.938], [7.938, 7.963, 23.33], [5.219, 7.879, 18.274], [6.342, 2.712, 18.368], [3.943, 0.965, 21.75], [10.372, 7.911, 18.154], [6.791, 6.215, 23.754], [3.984, 9.717, 23.708], [9.006, 8.106, 19.645], [3.942, 7.968, 21.751], [3.76, 7.807, 19.689], [7.94, 0.965, 23.328], [1.219, 0.963, 21.946], [0.106, 9.712, 22.231], [5.859, 3.117, 15.722], [8.833, 4.547, 19.632], [5.118, 9.849, 20.01], [5.353, 2.714, 22.229], [10.247, 4.511, 18.213], [10.322, 6.238, 20.113], [2.579, 2.772, 19.896], [1.217, 4.465, 21.951], [1.544, 6.212, 23.769], [3.986, 6.215, 23.705], [10.369, 9.85, 19.872], [6.791, 9.715, 23.756], [5.008, 6.104, 20.134], [7.806, 9.782, 19.796], [9.188, 4.47, 21.746], [3.94, 4.468, 21.748], [9.232, 6.214, 23.709], [10.363, 2.692, 20.118], [1.219, 7.958, 21.949], [6.328, 9.743, 18.327], [5.352, 9.715, 22.232], [6.817, 6.349, 17.667], [5.69, 9.27, 16.346], [6.468, 7.965, 21.939], [7.812, 2.708, 19.812], [5.237, 6.12, 16.426], [0.437, 6.475, 16.284], [0.049, 6.511, 11.917], [9.106, 1.041, 15.596], [7.932, 6.426, 16.004], [7.6, 5.75, 13.667], [3.009, 5.959, 15.472], [4.487, 8.035, 14.36], [7.072, 1.127, 13.983], [4.138, 7.92, 16.346], [6.893, 3.544, 12.18], [6.163, 9.807, 14.375], [2.294, 4.518, 17.917], [3.005, 9.948, 16.529], [7.841, 8.279, 17.781], [1.962, 0.97, 18.314], [1.059, 2.812, 18.455], [1.526, 7.125, 13.981], [5.649, 2.468, 13.661], [4.191, 4.189, 16.12], [3.936, 6.286, 13.342], [9.974, 1.585, 17.821]]}, "structure_after_r2SCAN": {"cell_angstrom": [10.5, 10.5, 29.0], "elements": "O O O O O Si Si O O O O O O O Si O O Si O O O Si Si Si Si O O Si O O O Si O Si O O O O O O O Si O O O Si O Si O O Si Si O O Si O Si O O Si Si O O O Si O Si O O Si O Si O O O O Hf Hf O Hf Hf O O O O O O O O Hf O O Hf Hf O Hf O Hf Hf O O O Hf O Hf Hf O Hf O Hf O O O O Hf O Hf Hf O Hf O Hf O Hf O O O O O O O O O O O O O O O Hf Hf Hf O O O O O O Nd O Nd O O O Zr O Zr O O O O Zr O Zr Zr Zr O", "tags": "00010000110000011110000101110100111110010010011010111110110100111001111021121221221111122221212221111121122211212212122211121112221211222121211211111111111111111111111", "positions_angstrom": [[8.595, 2.858, 5.231], [7.49, 2.323, 7.542], [4.572, 2.184, 7.826], [2.464, 5.713, 11.797], [8.938, 7.068, 8.483], [7.246, 3.088, 6.133], [4.482, 1.883, 6.237], [7.182, 4.684, 6.415], [3.783, 4.715, 9.345], [4.037, 0.04, 10.19], [0.291, 10.341, 7.896], [3.583, 8.041, 5.78], [9.866, 8.601, 6.19], [5.073, 6.066, 6.344], [10.054, 2.414, 5.834], [5.877, 3.398, 9.751], [9.211, 7.5, 13.725], [4.367, 3.187, 9.161], [-0.075, 2.041, 13.82], [5.875, 2.416, 5.553], [7.478, 7.368, 6.381], [3.532, 6.531, 6.384], [8.811, 2.454, 8.464], [0.039, 7.649, 12.844], [6.568, 6.095, 6.918], [8.481, 3.5, 9.657], [2.125, 8.746, 10.336], [1.232, 5.9, 14.838], [2.935, 6.519, 7.904], [0.401, 4.011, 11.91], [10.207, 0.818, 5.496], [3.209, 9.513, 6.367], [-0.142, 9.658, 15.977], [1.036, 9.712, 11.074], [10.146, 9.572, 10.242], [4.197, 1.712, 12.277], [8.972, 1.122, 9.346], [2.65, 5.409, 5.57], [6.499, 6.269, 8.539], [3.221, 2.438, 10.023], [4.184, 0.282, 5.992], [2.167, 3.931, 6.111], [1.032, 5.442, 9.693], [8.343, 9.506, 8.009], [10.048, 2.59, 7.444], [7.705, 6.697, 9.529], [9.073, 4.303, 13.806], [9.527, 10.202, 8.906], [7.684, 5.518, 10.676], [0.786, 3.398, 5.408], [-0.042, 3.577, 13.447], [3.645, 0.894, 16.015], [7.263, 7.974, 10.413], [4.565, 0.798, 14.672], [0.954, 5.402, 11.307], [2.064, 4.099, 7.745], [3.5, 9.161, 9.551], [1.107, 4.368, 14.371], [1.741, 9.798, 5.772], [7.177, 3.918, 10.567], [8.673, 8.107, 7.214], [3.147, 9.31, 7.97], [0.541, 9.133, 12.504], [5.539, 6.71, 12.06], [5.813, 8.083, 11.169], [3.262, 2.797, 5.706], [2.335, 5.307, 8.816], [4.658, 8.117, 10.01], [5.944, 9.299, 12.198], [3.298, 1.206, 11.042], [1.771, 0.641, 11.321], [0.245, 10.005, 6.306], [3.846, 2.721, 23.276], [4.974, 2.584, 19.595], [4.566, 0.95, 17.461], [1.404, 2.721, 23.337], [8.838, 1.042, 19.098], [2.553, 4.47, 22.911], [9.053, 7.97, 21.322], [1.146, 9.568, 17.612], [-0.035, 6.219, 21.812], [9.094, 9.725, 23.272], [2.324, 6.2, 19.456], [7.312, 4.426, 17.596], [2.481, 9.536, 19.305], [7.244, 0.97, 17.443], [4.575, 4.519, 13.777], [9.093, 2.724, 23.275], [6.652, 2.722, 23.329], [2.552, 0.97, 22.91], [6.333, 0.972, 21.511], [7.895, 9.433, 14.878], [7.799, 4.472, 22.904], [3.539, 4.526, 19.274], [1.404, 9.718, 23.335], [-0.033, 2.722, 21.806], [9.056, 0.978, 21.319], [0.845, 6.156, 18.011], [3.412, 0.932, 19.277], [7.694, 6.36, 19.154], [4.749, 4.259, 17.709], [2.924, 2.363, 15.959], [2.552, 7.969, 22.912], [2.311, 7.747, 17.411], [9.061, 8.036, 15.802], [5.215, 6.222, 21.802], [6.329, 4.472, 21.512], [7.8, 7.971, 22.904], [5.028, 7.905, 17.886], [6.185, 2.742, 17.868], [3.805, 0.972, 21.325], [10.18, 7.895, 17.769], [6.653, 6.223, 23.328], [3.846, 9.724, 23.282], [8.814, 8.099, 19.247], [3.804, 7.976, 21.325], [3.582, 7.818, 19.287], [7.802, 0.972, 22.902], [1.081, 0.971, 21.521], [-0.032, 9.72, 21.806], [5.628, 3.081, 15.637], [8.69, 4.529, 19.203], [4.97, 9.864, 19.615], [5.215, 2.722, 21.803], [10.134, 4.5, 17.815], [10.165, 6.238, 19.705], [2.42, 2.806, 19.458], [1.079, 4.473, 21.525], [1.406, 6.22, 23.343], [3.848, 6.222, 23.279], [10.225, 9.852, 19.43], [6.654, 9.723, 23.33], [4.867, 6.131, 19.721], [7.659, 9.802, 19.399], [9.05, 4.478, 21.32], [3.802, 4.476, 21.322], [9.094, 6.221, 23.284], [10.221, 2.676, 19.682], [1.081, 7.966, 21.523], [6.172, 9.758, 17.94], [5.214, 9.723, 21.806], [6.59, 6.331, 17.31], [5.513, 9.272, 15.979], [6.331, 7.973, 21.513], [7.659, 2.711, 19.352], [5.053, 6.173, 16.008], [0.213, 6.413, 15.94], [-0.103, 6.624, 11.598], [9.043, 0.984, 15.228], [7.724, 6.434, 15.658], [7.533, 5.732, 13.422], [2.824, 6.01, 15.176], [4.179, 8.076, 13.996], [6.986, 1.212, 13.847], [3.925, 7.961, 15.976], [6.838, 3.609, 12.139], [6.062, 9.898, 14.11], [2.195, 4.558, 17.457], [2.822, 9.966, 16.17], [7.638, 8.258, 17.42], [1.788, 0.954, 17.969], [0.938, 2.808, 18.0], [1.288, 7.055, 13.697], [5.515, 2.533, 13.561], [3.898, 4.247, 15.886], [3.824, 6.273, 13.105], [9.833, 1.6, 17.378]]}, "notes_on_the_results": {"known_limit": "Where our DFT code holds a lanthanide's 4f shell in the core, it uses pslibrary's PAW files with an added f projector. That projector was set by agreement with VASP, so a repeat in VASP isn't wholly independent. "}, "run_times": ["melt and quench of 2 cells with the learned potential PET-MAD, 64 runs (167 atoms): 2,151 to 5,577 s each on 4 vCPUs (AMD EPYC, Intel Xeon).", "r²SCAN relaxation in our DFT code, 128 runs (167 atoms): 138 to 775 s each on 16 vCPUs (AMD EPYC, Intel Xeon).", "HSE06 single point in our DFT code, 4 runs (167 atoms): 468 to 963 s each on 16 vCPUs (AMD EPYC, Intel Xeon)."]}